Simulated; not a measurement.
{"formula": "SrCaBi", "space_group": "P4/nmm", "property": "plasma frequency and Fermi velocity", "method": {"name": "r²SCAN+rVV10", "program": "The DFT code and BoltzTraP2 26.3.1", "known_error": "In our tests on 28 metals, its plasma frequencies missed the measured ones by 13% in the median and were mostly too high, most of all in the magnets Fe and FeSn, at 1.7 and 2.6 times the measured."}, "notes": ["BoltzTraP2 interpolated the bands from 105 irreducible k-points. The sums over the Fermi surface are at 300 K, without spin–orbit coupling. The plasma frequency is Drude's, unscreened. All electrons are taken to have one mean free path λ, which isn't calculated. Correlations that make electrons heavier are left out.", "These are the figures of the magnetic order that is given, and can change much with that order."], "caution": "The crystal's structure or ground state is in some doubt; see the notes after the results.", "structure": {"origin_choice": 2, "cell": {"a": 4.879, "c": 8.927}, "sites": [["Sr", "2c", 0.25, 0.25, 0.3514], ["Ca", "2a", 0.75, 0.25, 0], ["Bi", "2c", 0.25, 0.25, 0.7398]], "relaxed_in": "r²SCAN+rVV10", "starting_structure": "a calculated one from the Alexandria database"}, "values": {"plasma_frequency_eV": 1.35, "rms_fermi_velocity_1e5_m_per_s": 4.44, "resistivity_times_mean_free_path_1e-16_ohm_m2": 127, "lowest_plasma_frequency_eV": 1.14, "highest_plasma_frequency_eV": 1.69, "resistivity_times_mean_free_path_along_best_axis_1e-16_ohm_m2": 93.4, "resistivity_times_mean_free_path_along_worst_axis_1e-16_ohm_m2": 156, "spin_polarisation_of_current_percent": 70}, "ground_state": {"method": "r²SCAN+rVV10", "program": "dft", "energy_above_hull_meV_per_atom": 66, "magnetic_order": "ferromagnetic", "kind_of_order_is_decided_in_this_method": false}, "notes_on_the_results": {"notes": ["The plasma frequency is 1.14 eV in the ab plane and 1.69 along c, with a root mean square of 1.35.", "The resistivity times λ is 156 × 10⁻¹⁶ Ω m² in the ab plane and 93.4 along c, with a harmonic mean of 127.", "The mean plasma frequency is 1.24 eV for the majority spin and 0.52 eV for the minority spin, which add in squares. In these sums the two spins have 0.12 and 0.01 states per eV and atom, with root-mean-square velocities of 4.23 and 6.88 × 10⁵ m/s. With one relaxation time, the current's spin polarisation is 70%, in favour of the majority spin.", "The remaining notes are on the crystal's structure and ground state.", "The crystal lies 66 meV per atom above another structure of this formula, one from our own calculations in space group I4/mmm.", "The magnetic order is undecided, since the lowest states are too close to rank with confidence. DFT often gives a metal weak moments that the real one lacks, so this one's may not be real."]}, "run_times": {"this_property": ["r²SCAN+rVV10 single point with band energies, 3 runs (6 atoms, 392 k-points, spin-polarised): from 10 s (bands at 105 k-points) to 17 s (bands at 320 k-points) on 16 vCPUs (AMD EPYC), summing to 39 s.", "BoltzTraP2, band interpolation and Boltzmann transport, 2 runs (6 atoms): 4 s (7 bands, 105 irreducible k-points) and 5 s (8 bands, 50 irreducible k-points) on 4 vCPUs (AMD EPYC).", "Together these used 11 vCPU-minutes."]}}